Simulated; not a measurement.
{"material": "amorphous Ge₀.₉Ta₀.₁O₂.₀₅ on 4H-SiC", "family": "amorphous insulators on GaN and silicon carbide", "design": {"channel": "4H-SiC", "host": "Ge", "guest": "Ta", "share": 0.1, "nitrogen": 0}, "what": "one cell of amorphous Ge₀.₉Ta₀.₁O₂.₀₅", "formula": "Ta4Ge33O76", "method": "Quenched from the melt with the learned potential PET-MAD, which also gave the vibrations, and relaxed with its cell in r²SCAN (our DFT code). The gap with vibrations is from one snapshot, so its difference from the gap at rest is noisy. A gap is at Γ. It passes over one filled level for every 20 anions, and up to as many empty ones that are spread over fewer than ten atoms. The optical permittivity is from r²SCAN in VASP.", "check_against_measurements": {"summary": "Barriers for holes were compared with 18 photoemission values from three groups, mostly of simple oxides on GaN. A change of insulator within one group's values was 0.63 eV off, against 1.03 eV for predicting no change, but among the metal oxides alone it was hardly better than predicting no change. Barriers for electrons failed the same check (1.6 eV off, no better than no change), and oxynitrides, the interface's own dipole and the other properties are unchecked.", "properties": {"barrier for holes": {"bar": "missed, with an error in a change of 0.63 eV, where 0.5 was allowed and predicting no change gives 1.03", "least_change_taken_as_resolved": "0.65 eV"}}, "failed": {"barrier for electrons": "an error in a change of 1.63 eV, against a bar of 0.50 and 1.60 for predicting no change"}}, "known_limit": "Against 12 measured cases on GaN and SiC, ten of this method's conduction edges were within about 0.8 eV, as often high as low. MgO's was about 3 eV too low, and that of an oxide of Al and Ti 1.5 eV too high. So a change in the barrier for electrons between insulators was no better than predicting none.", "caveats": ["By our own rule, a cell is partly crystallised if its cations' strongest Bragg peak is over half a perfect crystal's. Glassy ones have 0.15 to 0.4 of it, and some lie between.", "The hybrid's gaps of these glasses can miss those of real films by about 2 eV either way. Silica's is 9.9 eV against a measured 8.9 (Afanas'ev and Stesmans, 2000), and MgO's barriers on GaN are 2.3 eV for holes and 0.1 for electrons, against a measured 1.2 and 2.8 (Supardan and colleagues, 2019)."], "quench_ps": 14.4, "partly_crystallised": false, "density_g_cm3": 3.967, "optical_permittivity_zz": 2.672, "gap_ev": {"r2scan": 3.776, "hse06": 4.954, "dielectric_dependent_pbe0": 7.034, "dielectric_dependent_pbe0_with_vibrations": 6.548}, "cations": {"Ge": {"anions_around": 4.03, "median_bond_angstrom": 1.745}, "Ta": {"anions_around": 5.25, "median_bond_angstrom": 1.931}}, "largest_force_left_ev_angstrom": 0.043, "structure_from_learned_potential": {"lattice_angstrom": [[12.197, 0.0, 0.0], [0.0, 12.197, 0.0], [0.0, 0.0, 12.197]], "sites_fractional": [["Ge", 0.0572, 0.0827, 0.2891], ["O", 0.1229, 0.7294, 0.1595], ["O", 0.5721, 0.797, 0.4845], ["O", 0.6414, 0.3734, 0.6892], ["O", 0.3669, 0.6534, 0.5385], ["Ge", 0.1559, 0.4773, 0.664], ["Ge", 0.8863, 0.39, 0.2392], ["O", 0.4406, 0.6932, 0.3139], ["O", 0.9411, 0.3365, 0.5993], ["O", 0.6283, 0.6027, 0.3438], ["O", 0.5611, 0.1262, 0.5297], ["Ge", 0.7915, 0.1581, 0.246], ["Ta", 0.1007, 0.8783, 0.1145], ["O", 0.2615, 0.2698, 0.8474], ["O", 0.1554, 0.19, 0.2872], ["O", 0.2176, 0.7684, 0.8383], ["Ta", 0.1932, 0.6628, 0.4725], ["O", 0.173, 0.4937, 0.1425], ["O", 0.5882, 0.5688, 0.5556], ["Ge", 0.4606, 0.6307, 0.1883], ["O", 0.4922, 0.4894, 0.198], ["O", 0.8824, 0.6618, 0.6107], ["Ge", 0.7636, 0.5747, 0.3646], ["Ge", 0.9287, 0.7173, 0.4878], ["O", 0.5225, 0.2593, 0.1554], ["O", 0.5483, 0.0221, 0.1035], ["O", 0.1826, 0.5169, 0.5305], ["O", 0.9932, 0.8663, 0.0244], ["O", 0.7738, 0.0739, 0.1334], ["O", 0.1674, 0.2571, 0.0589], ["O", 0.7679, 0.6363, 0.0307], ["Ge", 0.5039, 0.7454, 0.8268], ["Ge", 0.5647, 0.4309, 0.5792], ["O", 0.9776, 0.1261, 0.7173], ["O", 0.3811, 0.2324, 0.6316], ["O", 0.9638, 0.8568, 0.4909], ["Ge", 0.6492, 0.2142, 0.4632], ["Ge", 0.2976, 0.1902, 0.2956], ["O", 0.1619, 0.3349, 0.6591], ["Ge", 0.4269, 0.3682, 0.1686], ["O", 0.8322, 0.5209, 0.2488], ["O", 0.0421, 0.6515, 0.4319], ["O", 0.1469, 0.7189, 0.622], ["Ge", 0.4171, 0.1262, 0.5414], ["Ge", 0.381, 0.572, 0.6611], ["O", 0.4259, 0.4422, 0.617], ["O", 0.0825, 0.9244, 0.7185], ["Ge", 0.2135, 0.6237, 0.1892], ["Ge", 0.4632, 0.1357, 0.1081], ["Ge", 0.0806, 0.9037, 0.4217], ["Ta", 0.5218, 0.6705, 0.4484], ["O", 0.3373, 0.3271, 0.2738], ["Ge", 0.8662, 0.3637, 0.483], ["O", 0.6982, 0.0227, 0.9168], ["O", 0.3354, 0.6457, 0.1184], ["Ge", 0.44, 0.9737, 0.7333], ["Ge", 0.5992, 0.3698, 0.8278], ["Ge", 0.1138, 0.7865, 0.7426], ["O", 0.7816, 0.2434, 0.5259], ["Ge", 0.6506, 0.1194, 0.824], ["O", 0.0771, 0.0565, 0.1294], ["O", 0.233, 0.6132, 0.3299], ["O", 0.7833, 0.4782, 0.4749], ["O", 0.636, 0.4849, 0.9031], ["O", 0.8217, 0.7009, 0.3961], ["O", 0.194, 0.8208, 0.4316], ["O", 0.3483, 0.1378, 0.4181], ["O", 0.0853, 0.0457, 0.4319], ["O", 0.4208, 0.1622, 0.9734], ["O", 0.0291, 0.5081, 0.7196], ["O", 0.7154, 0.8599, 0.0757], ["O", 0.351, 0.1043, 0.1917], ["O", 0.1158, 0.0713, 0.9052], ["O", 0.8732, 0.3136, 0.8089], ["O", 0.5847, 0.3436, 0.4638], ["Ge", 0.2983, 0.859, 0.9128], ["O", 0.4197, 0.7872, 0.936], ["O", 0.4709, 0.6242, 0.7603], ["Ta", 0.8698, 0.2251, 0.6874], ["O", 0.7452, 0.1363, 0.7165], ["O", 0.9476, 0.2039, 0.9866], ["O", 0.6858, 0.1433, 0.3439], ["O", 0.2346, 0.8987, 0.0335], ["O", 0.263, 0.5405, 0.7374], ["O", 0.5249, 0.0841, 0.7689], ["O", 0.6319, 0.7348, 0.8883], ["O", 0.7802, 0.2973, 0.2133], ["O", 0.6491, 0.2483, 0.8879], ["O", 0.5085, 0.8492, 0.7281], ["O", 0.9449, 0.3528, 0.3668], ["O", 0.0568, 0.9257, 0.272], ["Ge", 0.3755, 0.2915, 0.9295], ["Ge", 0.6821, 0.9965, 0.0572], ["O", 0.0521, 0.4127, 0.9442], ["O", 0.3309, 0.9712, 0.8278], ["O", 0.5583, 0.6992, 0.1139], ["O", 0.4581, 0.3611, 0.836], ["Ge", 0.1092, 0.3894, 0.0762], ["O", 0.9895, 0.3586, 0.149], ["Ge", 0.6639, 0.7353, 0.0287], ["Ge", 0.2595, 0.2442, 0.7059], ["Ge", 0.938, 0.6169, 0.7345], ["Ge", 0.9276, 0.339, 0.9412], ["O", 0.3901, 0.9997, 0.6021], ["O", 0.9219, 0.1301, 0.2969], ["O", 0.8301, 0.5616, 0.8088], ["O", 0.3556, 0.3781, 0.0423], ["Ge", 0.0778, 0.1499, 0.0189], ["O", 0.8287, 0.4206, 0.0018], ["O", 0.2017, 0.1146, 0.6875], ["Ge", 0.0982, 0.0566, 0.7637], ["Ge", 0.7681, 0.5326, 0.9334], ["O", 0.9968, 0.7279, 0.8016]]}, "structure_after_r2scan": {"lattice_angstrom": [[12.565, 0.058, 0.074], [0.058, 12.19, -0.223], [0.074, -0.223, 11.857]], "sites_fractional": [["Ge", 0.053, 0.0793, 0.2965], ["O", 0.1272, 0.735, 0.1457], ["O", 0.5679, 0.802, 0.5038], ["O", 0.6325, 0.3719, 0.6856], ["O", 0.364, 0.6534, 0.5377], ["Ge", 0.1613, 0.4721, 0.6549], ["Ge", 0.8831, 0.3902, 0.2287], ["O", 0.447, 0.7126, 0.3169], ["O", 0.9372, 0.3149, 0.5915], ["O", 0.6287, 0.61, 0.3549], ["O", 0.554, 0.1266, 0.5038], ["Ge", 0.8038, 0.1532, 0.2364], ["Ta", 0.1025, 0.8836, 0.1044], ["O", 0.2768, 0.2657, 0.8528], ["O", 0.1451, 0.188, 0.2979], ["O", 0.2391, 0.7785, 0.8301], ["Ta", 0.1955, 0.655, 0.4649], ["O", 0.1877, 0.5103, 0.0891], ["O", 0.5757, 0.5731, 0.5649], ["Ge", 0.4544, 0.6349, 0.1923], ["O", 0.46, 0.4969, 0.2331], ["O", 0.893, 0.6764, 0.6231], ["Ge", 0.7569, 0.569, 0.3747], ["Ge", 0.9357, 0.7099, 0.4888], ["O", 0.5099, 0.2657, 0.1868], ["O", 0.5485, 0.0339, 0.1301], ["O", 0.1962, 0.5081, 0.5191], ["O", 0.0057, 0.8703, 0.0039], ["O", 0.778, 0.054, 0.1324], ["O", 0.154, 0.2671, 0.0694], ["O", 0.7718, 0.6474, 0.0279], ["Ge", 0.5023, 0.751, 0.83], ["Ge", 0.5554, 0.4346, 0.5814], ["O", 0.9794, 0.116, 0.7158], ["O", 0.3822, 0.2275, 0.6314], ["O", 0.9659, 0.8495, 0.4837], ["Ge", 0.643, 0.2207, 0.4545], ["Ge", 0.2831, 0.1912, 0.2991], ["O", 0.1686, 0.3303, 0.6615], ["Ge", 0.4115, 0.371, 0.1918], ["O", 0.798, 0.5015, 0.2484], ["O", 0.0469, 0.6383, 0.4348], ["O", 0.1538, 0.7146, 0.6183], ["Ge", 0.4163, 0.122, 0.5326], ["Ge", 0.3737, 0.5748, 0.6637], ["O", 0.4205, 0.4426, 0.6209], ["O", 0.0873, 0.9178, 0.7201], ["Ge", 0.216, 0.6293, 0.1697], ["Ge", 0.462, 0.144, 0.1205], ["Ge", 0.0812, 0.8969, 0.4191], ["Ta", 0.5187, 0.6784, 0.456], ["O", 0.3163, 0.3302, 0.2912], ["Ge", 0.8537, 0.3571, 0.4864], ["O", 0.676, 0.0163, 0.9218], ["O", 0.3405, 0.6615, 0.1143], ["Ge", 0.4467, 0.9775, 0.7293], ["Ge", 0.604, 0.3706, 0.831], ["Ge", 0.1272, 0.7826, 0.7459], ["O", 0.7671, 0.2425, 0.5293], ["Ge", 0.6492, 0.1161, 0.8247], ["O", 0.0715, 0.0602, 0.1301], ["O", 0.2313, 0.6074, 0.3131], ["O", 0.7804, 0.4786, 0.4897], ["O", 0.6519, 0.4876, 0.8996], ["O", 0.8316, 0.6869, 0.397], ["O", 0.1909, 0.8124, 0.4233], ["O", 0.3369, 0.1272, 0.4149], ["O", 0.0828, 0.039, 0.4402], ["O", 0.4454, 0.168, 0.9765], ["O", 0.0299, 0.5016, 0.6909], ["O", 0.6826, 0.8548, 0.0916], ["O", 0.3378, 0.1157, 0.1814], ["O", 0.1204, 0.079, 0.9039], ["O", 0.8646, 0.3038, 0.8053], ["O", 0.5804, 0.3503, 0.4583], ["Ge", 0.3083, 0.8741, 0.9134], ["O", 0.427, 0.8072, 0.9452], ["O", 0.4547, 0.6301, 0.7698], ["Ta", 0.8687, 0.2074, 0.6825], ["O", 0.7499, 0.1203, 0.7201], ["O", 0.948, 0.2067, 0.9914], ["O", 0.6916, 0.1691, 0.3255], ["O", 0.2369, 0.9124, 0.0341], ["O", 0.256, 0.5427, 0.7373], ["O", 0.5309, 0.0893, 0.756], ["O", 0.6272, 0.7308, 0.8862], ["O", 0.8179, 0.2772, 0.1688], ["O", 0.6529, 0.2488, 0.8873], ["O", 0.5113, 0.8515, 0.7296], ["O", 0.9223, 0.3418, 0.361], ["O", 0.0577, 0.924, 0.2686], ["Ge", 0.3877, 0.2922, 0.9351], ["Ge", 0.6697, 0.9933, 0.0667], ["O", 0.0452, 0.4052, 0.9318], ["O", 0.3411, 0.9848, 0.829], ["O", 0.562, 0.654, 0.1037], ["O", 0.4674, 0.3723, 0.851], ["Ge", 0.1032, 0.403, 0.0678], ["O", 0.0039, 0.4239, 0.17], ["Ge", 0.655, 0.7274, 0.0305], ["Ge", 0.2628, 0.239, 0.7077], ["Ge", 0.9532, 0.6144, 0.7366], ["Ge", 0.9238, 0.3354, 0.9356], ["O", 0.3978, 0.996, 0.5944], ["O", 0.9177, 0.1149, 0.3082], ["O", 0.8517, 0.5554, 0.8132], ["O", 0.356, 0.3715, 0.0563], ["Ge", 0.0759, 0.1558, 0.0224], ["O", 0.8353, 0.4244, 0.0069], ["O", 0.2015, 0.112, 0.6835], ["Ge", 0.1005, 0.054, 0.7599], ["Ge", 0.7784, 0.5346, 0.9351], ["O", 0.0253, 0.7122, 0.8136]]}, "run_times": ["r²SCAN and HSE06 on the channel's crystal in our DFT code (8 atoms): 8 s on 16 vCPUs (Intel Xeon).", "melt, quench and vibrations of the glass with PET-MAD, 6 runs (113 atoms): 2,566 to 3,112 s each on 4 vCPUs (AMD EPYC).", "r²SCAN relaxation of the glass in our DFT code, 6 runs (113 atoms): 136 to 574 s each on 16 vCPUs (AMD EPYC, Intel Xeon).", "levels of the glass in our DFT code, once with HSE06 and twice with dielectric-dependent PBE0, 6 runs (113 atoms): 417 to 1,131 s each on 16 vCPUs (AMD EPYC, Intel Xeon).", "melt and quench of the insulator on the channel with PET-MAD, 10 runs (290 atoms): 890 to 2,941 s each on 16 vCPUs (AMD EPYC, Intel Xeon).", "r²SCAN relaxation of the stack in our DFT code, 10 runs (386 atoms): 218 to 754 s each on 16 vCPUs (AMD EPYC, Intel Xeon)."]}